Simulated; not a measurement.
{"formula": "Na2Mn2Se3", "space_group": "C2/c", "property": "relaxed structure and formation energy", "method": {"name": "r²SCAN", "program": "dft", "known_error": "On compounds other than oxides and halides in our tests, it missed measured formation enthalpies by 0.06 eV per atom and volumes by 1.6% on average. Its competing phases and elements may have used any of our builds. Put on one zero, their energies agreed within 0.13 meV per atom in nine of ten, but about one magnetic run in fifty ended in another state."}, "notes": ["A learned potential took the relaxation's first steps, and DFT finished it. No distortion of lower symmetry was looked for, except any that an order of spins or orbitals brings, so the crystal may be unstable against one.", "The hull is built from a list of measured and predicted phases of these elements, in the same method. Most of those were relaxed by a learned potential and then loosely by DFT, which in a few left the potential's cell as it was.", "In our tests the cohesive energies of 22 transition metals missed by 0.4 eV per atom on average, and a compound carries its elements' errors in proportion.", "A label such as Na1 counts that element's sites, in the structure's order.", "Our list of phases has no other structure of this formula, so none was compared.", "A non-collinear magnetic order, of which none was calculated, may be lower.", "Its gap is called direct or indirect in the zone of the magnetic cell, which is twice as large as the crystal's primitive cell and folds its bands.", "r²SCAN can choose the wrong magnetic order, or give one to a crystal that really has none."], "caution": "Some of these results are doubtful; see the notes after them.", "values": {"formation_energy_eV_per_atom": -1.138, "energy_above_hull_meV_per_atom": 0, "cohesive_energy_eV_per_atom": 3.45, "band_gap_eV": 2.38, "gap_is_direct": true, "least_direct_gap_eV": 2.38, "density_g_per_cm3": 3.85, "volume_Å3_per_atom": 24.23, "magnetic_order": "antiferromagnetic", "kind_of_order_is_decided_in_this_method": true, "net_moment_μB_per_formula_unit": 0.0, "dimensions_of_bonding": 3, "is_polar": false, "nearest_neighbours_Å": {"Mn–Se": 2.48, "Na–Se": 2.85}, "neighbours": {"Na1": "6 Se (2 at 3.01, 2 at 3.11 and 2 at 3.13 Å) [NaSe₆ octahedron, angles 83 to 101°]", "Na2": "6 Se (2 at 3.01, 2 at 3.06 and 2 at 3.10 Å) [NaSe₆ octahedron, angles 83 to 101°]", "Na3": "5 Se (4 at 2.85 to 3.00 and 1 at 3.36 Å)", "Mn1": "4 Se at 2.48 to 2.58 Å and 2 Mn at 3.02 and 3.08 Å [MnSe₄ tetrahedron, angles 105 to 116°]", "Mn2": "4 Se at 2.49 to 2.58 Å and 1 Mn at 3.08 Å [MnSe₄ tetrahedron, angles 104 to 118°]", "Se1": "2 Mn at 2.48 and 2.49 Å (76° apart) and 4 Na at 2.85 to 3.06 Å", "Se2": "3 Mn (1 at 2.53, 1 at 2.54 and 1 at 2.55 Å) and 3 Na (1 at 2.88 and 2 at 3.01 Å)", "Se3": "3 Mn (1 at 2.57 and 2 at 2.58 Å) and 4 Na at 3.10 to 3.36 Å"}, "shortest_distances_of_other_pairs_Å": {"Na–Na": 3.44, "Na–Mn": 3.45}, "lowest_mixture_of_other_formulas": [{"formula": "Na2MnSe2", "space_group": "Ibam", "share_of_atoms": 0.714, "formation_energy_eV_per_atom": -1.19, "structure_is_by_analogy": true}, {"formula": "MnSe", "space_group": "F-43m", "share_of_atoms": 0.286, "formation_energy_eV_per_atom": -0.94, "structure_is_from": "the Materials Project"}], "energy_above_that_mixture_meV_per_atom": -19}, "structure": {"cell": {"a": 15.432, "b": 13.788, "c": 7.181, "beta": 117.39}, "sites": [["Na", "4e", 0, 0.068, 0.25], ["Na", "4e", 0, 0.7819, 0.25], ["Na", "8f", 0.1062, 0.416, 0.6443], ["Mn", "8f", 0.1883, 0.2392, 0.2658], ["Mn", "8f", 0.2124, 0.0782, 0.7935], ["Se", "8f", 0.1099, 0.3842, 0.0486], ["Se", "8f", 0.1322, 0.2193, 0.5466], ["Se", "8f", 0.1499, 0.0757, 0.0703]], "relaxed_in": "r²SCAN", "before_relaxation": {"source": "a calculated one from the Materials Project", "space_group": "C2/c", "cell": {"a": 15.485, "b": 13.912, "c": 7.277, "beta": 117.49}, "sites": [["Na", "4e", 0, 0.0702, 0.25], ["Na", "4e", 0, 0.7794, 0.25], ["Na", "8f", 0.1037, 0.4158, 0.6432], ["Mn", "8f", 0.1815, 0.2367, 0.2582], ["Mn", "8f", 0.2098, 0.076, 0.797], ["Se", "8f", 0.111, 0.3862, 0.0458], ["Se", "8f", 0.1335, 0.2199, 0.5512], ["Se", "8f", 0.144, 0.0753, 0.0651]]}}, "notes_on_the_results": {"notes": ["Through its 6 Se, Na1 shares edges with 5 Na and 6 Mn, and corners with 6 Na (Na–Se–Na 126 to 136°) and 6 Mn. Through its 6 Se, Na2 shares faces with 2 Na, edges with 3 Na and 4 Mn, and corners with 4 Na (Na–Se–Na 133 to 146°) and 8 Mn. Through its 5 Se, Na3 shares a face with 1 Na, edges with 2 Na and 3 Mn, and corners with 7 Na (Na–Se–Na 96 to 146°) and 6 Mn. Through its 4 Se, Mn1 shares edges with 3 Na and 2 Mn, and corners with 8 Na and 3 Mn (Mn–Se–Mn 110 to 117°). Through its 4 Se, Mn2 shares edges with 5 Na and 1 Mn, and corners with 5 Na and 5 Mn (Mn–Se–Mn 109 to 117°).", "The formation energy is relative to bcc Na, antiferromagnetic δ-Mn (lower in r²SCAN than its usual form) and trigonal Se.", "The MnSe in the mixture lies 40 meV per atom below its usual form, which is in space group Fm-3m (COD 1541251).", "The relaxed crystal is itself among the listed phases, one from the Materials Project, and the Materials Project or the COD lists a sample in its space group.", "Without a U, the gap in r²SCAN of a compound with moments on an open d shell can be several times too narrow."]}, "run_times": {"relaxation_and_ground_state": ["The learned potential PET-OMat, first guess at the structure, which DFT may not use (28 atoms): 8 s on 4 vCPUs (Intel Xeon).", "r²SCAN single point, 61 runs (spin-polarised): from 13 s (28 atoms, 18 k-points, light settings) to 98 s (56 atoms, 48 k-points) on 16 vCPUs (AMD EPYC), summing to 25 min.", "r²SCAN relaxation, 5 runs (spin-polarised, 5 steps): from 29 s to 65 s (both of those: 28 atoms, 18 k-points) on 16 vCPUs (AMD EPYC), summing to 4.1 min.", "r²SCAN single point with band energies, 2 runs (56 atoms, 48 k-points, spin-polarised): 2.0 min (bands at 7 k-points) and 4.6 min (bands at 68 k-points) on 16 vCPUs (AMD EPYC).", "Together these used 9.6 vCPU-hours."]}}